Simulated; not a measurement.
{"material": "amorphous Hf₅₇La₄₃ oxynitride with 32% N", "family": "amorphous high-κ oxides", "design": {"base": "Hf", "second": "La", "second_percent": 43, "third": null, "third_percent": 0, "fourth": null, "fourth_percent": 0, "nitrogen": 32}, "nominal_atomic_percent": {"Hf": 22.45, "La": 16.94, "N": 19.4, "O": 41.22}, "method": "One cell of this glass, which learned potentials quenched from the melt and DFT then relaxed. One cell's values scatter about the glass's. Springs kept the hot anions from pairing. So fast a quench leaves more disorder than a real glass has, and the composition may really crystallise or unmix. VASP then calculated the cells in r²SCAN+rVV10 at one k-point, without spin. A cell counts as relaxed if no force is over 0.15 eV/Å. A learned potential proposes how the ions follow a strain or a field, and directions in which it slides are pinned. That can leave one cell's modulus a fifth too high. The moduli are Voigt's averages, an upper bound. Neighbours are counted within 1.32 times the cation's usual distance to its three nearest anions, and their means are over the cations. The mean bond length averages each kind of bond's median. The formation energy is from the elements' crystals and molecules, whose runs had their own cutoff and k-meshes, with no correction. The electrons' responses are plain r²SCAN's. The spectrum is of independent electrons on a finer mesh, with the empty bands raised by HSE06's shift. Tauc's line is fitted where α is 30,000 to 200,000 per cm, and no gap is given where it ends well below the cells' lowest transitions. The index is at 633 nm, from ε∞ in a finite field, with that spectrum's dispersion.", "check_against_measurements": {"summary": "Against measurements on dense films and bulk glasses of oxides and oxynitrides, this method's mean error, and its root-mean-square error in a change, were: density 1% low and 5% (45 cases); Young's modulus 18% low and 21% (29 cases); index 1% high and 3% (34 cases); dielectric constant κ 3% low and 37% (76 cases); Tauc gap 13% low and 23% (31 cases, and 1 with no value). Over amorphous materials of all sorts, they were 1% high and 2% for 50 bond lengths, and 1% high and 13% for 53 coordination numbers. No formation energy or thermal conductivity was compared.", "properties": {"density": {"bar": "met", "least_change_taken_as_resolved": "12%"}, "Young's modulus": {"bar": "missed, with an error in a change of 21% (23% among films), against a bar of 11% and 64% for predicting no change", "least_change_taken_as_resolved": "26%"}, "refractive index": {"bar": "missed, with an error in a change of 4.1% among films, against a bar of 3.5% and 19% for predicting no change", "least_change_taken_as_resolved": "7%"}, "dielectric constant κ": {"bar": "missed, with an error in a change of 37% (45% among films), against a bar of 15% and 90% for predicting no change", "least_change_taken_as_resolved": "57%"}, "Tauc gap": {"bar": "missed, with an error in a change of 23%, against a bar of 9% and 39% for predicting no change", "least_change_taken_as_resolved": "26%"}, "mean bond length": {"bar": "missed, with an error in a change of 2.7% among films, against a bar of 2% and 22% for predicting no change", "least_change_taken_as_resolved": "4%"}, "mean coordination number": {"bar": "missed, with an error in a change of 13% (15% among films), against a bar of 10% and 69% for predicting no change", "least_change_taken_as_resolved": "17%"}}}, "known_limit": "In the comparison with measurements, five of nine films with much La or Zr had a calculated κ of 1.6 to 1.8 times the measured one, though two of LaLuO₃ had a third too little. So a rise in κ that comes from adding either may not be real.", "atoms_in_the_cell": {"Hf": 22, "La": 17, "N": 19, "O": 41}, "density_g_per_cm3": 7.895, "youngs_modulus_gpa": 85.754, "mean_coordination": 5.769, "mean_bond_length_angstrom": 2.285, "formation_energy_ev_per_atom": -3.023, "bulk_modulus_gpa": 85.215, "shear_modulus_gpa": 32.183, "failures": [], "structure_from_the_learned_potential": {"cubic_cell_side_angstrom": 11.501, "positions_angstrom": {"Hf": [[9.037, 2.773, 3.459], [9.852, 6.005, 11.495], [6.212, 3.062, 4.643], [11.196, 9.424, 3.659], [1.553, 3.303, 8.236], [3.326, 1.202, 10.751], [1.253, 5.082, 11.276], [0.167, 0.501, 5.195], [11.445, 7.366, 5.937], [8.855, 1.696, 6.447], [10.117, 7.973, 9.243], [3.798, 9.547, 10.59], [2.267, 6.879, 8.88], [2.06, 10.55, 1.929], [0.781, 3.768, 4.706], [5.71, 10.503, 6.79], [2.916, 9.066, 4.441], [7.668, 10.783, 9.142], [5.402, 7.478, 8.184], [6.644, 2.005, 0.343], [6.754, 5.092, 2.278], [0.396, 8.405, 0.216]], "La": [[0.174, 2.167, 1.333], [9.168, 10.97, 1.035], [7.194, 7.766, 4.43], [3.306, 1.462, 5.719], [10.467, 6.139, 3.085], [3.711, 3.271, 2.239], [7.294, 7.993, 0.581], [6.05, 2.166, 8.332], [4.88, 4.75, 10.355], [9.42, 3.051, 9.894], [3.801, 5.523, 5.657], [5.965, 10.982, 3.156], [11.359, 0.106, 9.084], [8.112, 5.669, 7.615], [9.184, 9.789, 6.34], [2.121, 9.861, 7.561], [3.822, 7.324, 1.754]], "N": [[9.469, 9.965, 8.941], [11.437, 9.899, 1.664], [6.254, 6.824, 6.46], [7.773, 1.746, 4.739], [4.714, 2.418, 0.157], [9.759, 8.119, 11.315], [0.322, 6.49, 0.937], [2.373, 9.081, 0.495], [9.761, 7.971, 4.456], [7.475, 0.362, 7.452], [3.821, 9.795, 2.794], [1.398, 10.609, 4.019], [2.043, 3.588, 6.339], [3.889, 9.931, 5.985], [9.441, 5.859, 9.546], [0.606, 8.131, 9.581], [3.571, 8.459, 8.907], [6.328, 9.402, 8.397], [8.412, 5.897, 1.393]], "O": [[3.767, 7.259, 4.188], [6.149, 7.064, 2.51], [1.746, 7.164, 6.914], [7.877, 4.525, 4.04], [5.193, 4.551, 3.723], [4.886, 1.744, 3.863], [1.2, 5.001, 9.21], [3.941, 5.827, 8.172], [5.323, 3.297, 6.369], [1.291, 1.861, 4.091], [7.743, 0.879, 10.403], [8.283, 3.195, 7.646], [0.074, 9.428, 6.282], [3.156, 2.58, 9.212], [2.187, 11.153, 9.724], [10.804, 3.799, 2.989], [4.678, 0.649, 7.399], [9.618, 1.429, 2.145], [2.218, 4.567, 3.626], [2.035, 3.516, 0.593], [11.318, 2.435, 8.583], [2.308, 0.837, 1.021], [7.701, 9.443, 2.268], [6.866, 9.952, 5.195], [7.014, 3.418, 10.318], [11.198, 5.444, 5.269], [1.449, 0.562, 6.802], [4.736, 11.342, 10.562], [6.444, 6.322, 9.383], [9.792, 7.451, 7.23], [7.222, 3.063, 2.007], [10.861, 4.09, 11.438], [1.0, 7.854, 4.148], [10.289, 0.354, 6.869], [6.952, 0.34, 1.384], [10.102, 10.958, 4.379], [2.915, 6.159, 10.872], [10.405, 2.364, 5.144], [5.089, 8.394, 0.072], [10.605, 1.078, 11.021], [5.059, 5.105, 1.093]]}}, "structure_relaxed_by_dft": {"cubic_cell_side_angstrom": 11.489, "positions_angstrom": {"Hf": [[8.978, 2.77, 3.412], [9.845, 6.0, 0.034], [6.169, 3.063, 4.636], [11.155, 9.429, 3.67], [1.589, 3.25, 8.167], [3.307, 1.278, 10.762], [1.235, 5.03, 11.185], [0.16, 0.495, 5.228], [11.429, 7.365, 5.99], [8.845, 1.686, 6.422], [10.079, 7.978, 9.264], [3.816, 9.618, 10.572], [2.268, 6.893, 8.875], [2.068, 10.549, 1.959], [0.734, 3.725, 4.706], [5.714, 10.451, 6.759], [2.886, 9.017, 4.462], [7.623, 10.786, 9.164], [5.404, 7.484, 8.216], [6.634, 1.996, 0.316], [6.719, 5.083, 2.27], [0.433, 8.408, 0.199]], "La": [[0.177, 2.175, 1.365], [9.186, 10.941, 1.019], [7.268, 7.723, 4.4], [3.3, 1.411, 5.652], [10.681, 6.147, 3.105], [3.635, 3.262, 2.241], [7.289, 7.966, 0.596], [6.023, 2.15, 8.296], [4.849, 4.727, 10.339], [9.415, 3.051, 9.884], [3.837, 5.544, 5.705], [5.989, 10.942, 3.133], [11.346, 0.089, 9.1], [8.104, 5.649, 7.62], [9.163, 9.781, 6.377], [2.141, 9.886, 7.563], [3.819, 7.315, 1.731]], "N": [[9.425, 9.968, 8.975], [11.442, 9.884, 1.679], [6.241, 6.815, 6.478], [7.738, 1.744, 4.732], [4.708, 2.452, 0.207], [9.756, 8.122, 11.331], [0.369, 6.481, 0.889], [2.387, 9.121, 0.485], [9.775, 7.943, 4.474], [7.487, 0.318, 7.432], [3.805, 9.768, 2.829], [1.376, 10.581, 4.08], [2.097, 3.592, 6.269], [3.884, 9.862, 5.993], [9.433, 5.837, 9.562], [0.591, 8.154, 9.54], [3.56, 8.482, 8.92], [6.297, 9.409, 8.402], [8.388, 5.903, 1.413]], "O": [[3.687, 7.195, 4.148], [6.137, 7.05, 2.531], [1.785, 7.175, 6.895], [7.763, 4.493, 4.044], [5.114, 4.52, 3.704], [4.867, 1.722, 3.82], [1.23, 4.97, 9.127], [3.949, 5.851, 8.186], [5.282, 3.299, 6.358], [1.287, 1.832, 4.062], [7.779, 0.928, 10.359], [8.279, 3.175, 7.625], [0.08, 9.42, 6.347], [3.22, 2.606, 9.167], [2.212, 11.193, 9.751], [10.712, 3.798, 2.992], [4.701, 0.634, 7.297], [9.642, 1.378, 2.18], [1.982, 4.541, 3.421], [2.053, 3.417, 0.398], [11.322, 2.436, 8.592], [2.347, 0.849, 1.089], [7.73, 9.423, 2.294], [6.887, 9.929, 5.178], [6.963, 3.415, 10.278], [11.216, 5.43, 5.331], [1.448, 0.644, 6.852], [4.768, 11.436, 10.516], [6.444, 6.348, 9.428], [9.755, 7.442, 7.25], [7.3, 3.068, 1.929], [10.839, 4.079, 11.452], [0.96, 7.835, 4.165], [10.285, 0.351, 6.89], [6.96, 0.319, 1.343], [10.082, 10.946, 4.415], [2.889, 6.152, 10.845], [10.405, 2.359, 5.143], [5.103, 8.469, 0.078], [10.626, 1.07, 11.037], [5.032, 5.132, 1.083]]}}, "run_times": ["melt and quench on the learned potential PET-MAD-S 1.6 (with VASP's single points, to correct its pressure), 6 runs (99 atoms): 6,648 to 7,820 s each on 4 vCPUs (AMD EPYC).", "r²SCAN+rVV10 relaxation in VASP, 6 runs (99 atoms): 645 to 7,101 s each on 16 vCPUs (AMD EPYC, Intel Xeon).", "r²SCAN response to a field in VASP, 4 runs (99 atoms): 2,112 to 5,025 s each on 16 vCPUs (AMD EPYC, Intel Xeon).", "r²SCAN+rVV10 force constants in VASP, 4 runs (99 atoms): 827 to 1,543 s each on 16 vCPUs (AMD EPYC, Intel Xeon).", "r²SCAN+rVV10 elastic constants in VASP, 6 runs (99 atoms): 2,267 to 5,854 s each on 16 vCPUs (AMD EPYC).", "HSE06 levels in VASP, 4 runs (99 atoms): 374 to 552 s each on 16 vCPUs (AMD EPYC, Intel Xeon).", "r²SCAN optical spectrum in VASP, 4 runs (99 atoms): 965 to 1,878 s each on 16 vCPUs (AMD EPYC, Intel Xeon)."]}